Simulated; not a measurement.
{"formula": "K2ThF6", "space_group": "P-62m", "property": "Bader charges", "method": {"name": "r²SCAN, with Bader's analysis of the density", "program": "our DFT code", "known_error": "In our tests on over 100 crystals, our DFT code's and VASP's mean charges of an element differed by 0.01 e in the median, and by about 0.3 e at most, in perchlorates, where our DFT code's match a calculation with all the electrons."}, "notes": ["A Bader charge is not an oxidation state: in a salt it's usually smaller, and in an alloy it also counts how the atoms share the space.", "Our own script averages the atoms' charges, and gives any maximum of the density on a bond between two like atoms of a non-metal or metalloid to those atoms.", "The values leave out spin–orbit coupling.", "The remaining notes are on the crystal's structure and ground state.", "The gap of a halide in r²SCAN is typically 25 to 35% too narrow, by our tests."], "caution": "The crystal's structure or ground state is in some doubt; see the notes after the results.", "structure": {"cell": {"a": 6.56, "c": 3.819}, "sites": [["K", "2c", "1/3", "2/3", 0], ["Th", "1b", 0, 0, 0.5], ["F", "3f", 0.2298, 0, 0], ["F", "3g", 0.6506, 0, 0.5]], "relaxed_in": "r²SCAN", "starting_structure": "a calculated one from the Materials Project"}, "values": {"mean_charges_e": {"K": 0.9, "Th": 3.03, "F": -0.8}, "mean_basin_volumes_Å3": {"K": 18.5, "Th": 16.6, "F": 14.8}}, "ground_state": {"method": "r²SCAN", "program": "our DFT code", "energy_above_hull_meV_per_atom": 0, "magnetic_order": "none"}, "notes_on_the_results": {"notes": ["The remaining notes are on the crystal's structure and ground state.", "Learned potentials relaxed some other structures of this formula and put them higher, and DFT didn't calculate them, so one may still be lower."]}, "run_times": {"this_property": ["Our DFT code, r²SCAN single point with Bader charges (9 atoms, 360 k-points): 15 s on 4 vCPUs (AMD EPYC)."]}}